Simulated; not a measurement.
{"formula": "Rb4La3YS8", "space_group": "R-3m", "property": "electric field gradients and quadrupole couplings", "method": {"name": "r²SCAN+rVV10", "program": "dft", "known_error": "In our tests on 74 crystals, 83 quadrupole couplings of various elements lay typically 10% from the measured ones, and within 25% four times in five, though small ones can be far off."}, "notes": ["The gradients are for atoms at rest. Vzz is the tensor's principal value of largest size. A coupling is the size of eQVzz/h, for the isotope's tabulated quadrupole moment Q (Stone, IAEA, INDC(NDS)-0833, 2021). A site's number counts its element's sites in the structure's order.", "The remaining notes are on the crystal's structure and ground state.", "The gap in r²SCAN+rVV10 is typically 20 to 30% too narrow, by our tests."], "values": {"sites": {"Rb1": {"Vzz_1e21_V_per_m2": -4.23, "asymmetry": 0.0, "isotope": "87Rb", "quadrupole_coupling_size_MHz": 13.7, "highest_NQR_line_MHz": 6.84}, "Rb2": {"Vzz_1e21_V_per_m2": -5.45, "asymmetry": 0.15, "isotope": "87Rb", "quadrupole_coupling_size_MHz": 17.6, "highest_NQR_line_MHz": 8.82}, "La": {"Vzz_1e21_V_per_m2": 6.76, "asymmetry": 0.23, "Vzz_axis": "at 69° to its shortest bond (to S)", "isotope": "139La", "quadrupole_coupling_size_MHz": 33.7, "highest_NQR_line_MHz": 7.18}, "Y": {"Vzz_1e21_V_per_m2": 2.06, "asymmetry": 0.0}, "S1": {"Vzz_1e21_V_per_m2": 0.75, "asymmetry": 0.0, "isotope": "33S", "quadrupole_coupling_size_MHz": 1.26, "highest_NQR_line_MHz": 0.631}, "S2": {"Vzz_1e21_V_per_m2": 1.53, "asymmetry": 0.35, "isotope": "33S", "quadrupole_coupling_size_MHz": 2.57, "highest_NQR_line_MHz": 1.31}}}, "structure": {"cell": {"a": 8.466, "c": 22.824}, "sites": [["Rb", "3a", 0, 0, 0], ["Rb", "9e", 0.5, 0, 0], ["La", "9d", 0.5, 0, 0.5], ["Y", "3b", 0, 0, 0.5], ["S", "6c", 0, 0, 0.2342], ["S", "18h", 0.1611, 0.8389, 0.566]], "relaxed_in": "r²SCAN+rVV10", "starting_structure": "a calculated one from the Alexandria database"}, "ground_state": {"method": "r²SCAN+rVV10", "program": "dft", "energy_above_hull_meV_per_atom": 8, "magnetic_order": "none"}, "run_times": {"this_property": ["r²SCAN+rVV10 single point with electric field gradients (16 atoms, 108 k-points): 18 s on 16 vCPUs (Intel Xeon)."]}}